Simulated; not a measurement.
{"formula": "NiRuAl2", "space_group": "Fm-3m", "property": "Mössbauer parameters", "of": {"nucleus": "99Ru"}, "method": {"name": "r²SCAN", "program": "dft", "known_error": "In our tests its isomer shifts missed 11 measured ones by 0.06 mm/s on average, of a range of 1.9."}, "notes": ["The parameters are for atoms at rest. Velocities are for the γ ray of 89.4 keV.", "The isomer shift is against Ru metal, from the density at the nucleus by a straight line that is fitted to the measured shifts of 11 sites. Four of those are complex ions, which we calculated in salts of our own choice."], "values": {"sites": {"Ru": {"isomer_shift_mm_per_s": -0.34, "quadrupole_coupling_mm_per_s": 0}}}, "structure": {"cell": {"a": 5.846}, "sites": [["Ni", "4a", 0, 0, 0], ["Ru", "4b", 0.5, 0.5, 0.5], ["Al", "8c", 0.25, 0.25, 0.25]], "relaxed_in": "r²SCAN", "starting_structure": "a calculated one from the Open Quantum Materials Database"}, "ground_state": {"method": "r²SCAN", "program": "dft", "energy_above_hull_meV_per_atom": 45, "magnetic_order": "none"}, "notes_on_the_results": {"notes": ["By Löwdin's projections, Ru's d orbitals hold 7.78 electrons. These counts move charge from anions to cations, so they compare only between sites with like neighbours, and to about 0.03 electron.", "The remaining notes are on the crystal's structure and ground state.", "The crystal lies 45 meV per atom above another structure of this formula, one from OQMD in space group P4/mmm."]}, "run_times": {"this_property": ["r²SCAN single point with electric field gradients, 2 runs (4 atoms): 14 s (20×20×20 k-mesh) and 29 s (27×27×27 k-mesh) on 4 vCPUs (Intel Xeon).", "r²SCAN single point (4 atoms, 16×16×16 k-mesh): 11 s on 4 vCPUs (Intel Xeon).", "Together these used 3.6 vCPU-minutes."]}}